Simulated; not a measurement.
{"formula": "La6Sn2BiSe3", "space_group": "C2/m", "property": "Mössbauer parameters", "of": {"nucleus": "119Sn"}, "method": {"name": "r²SCAN+rVV10", "program": "dft", "known_error": "In our tests its isomer shifts missed 27 measured ones by 0.12 mm/s on average, and its splittings were typically a quarter off, and too large for tin(II)."}, "notes": ["The parameters are for atoms at rest. Velocities are for the γ ray of 23.87 keV. The splitting has the sign of eQVzz, for the excited level's tabulated quadrupole moment Q of −132 mb (Stone, IAEA, INDC(NDS)-0833, 2021).", "The isomer shift is against CaSnO₃ or SnO₂, from the density at the nucleus by a straight line that is fitted to the measured shifts of 27 sites. How well it ranks similar crystals hasn't been tested.", "Spin–orbit coupling is left out, which can move the gradients at and beside Sn and Bi. In our tests it moved some heavy elements' by next to nothing, and Bi's in Bi₂Se₃ by over half."], "values": {"sites": {"Sn": {"isomer_shift_mm_per_s": 1.99, "quadrupole_splitting_mm_per_s": -0.07, "Vzz_1e21_V_per_m2": 0.84, "asymmetry": 0.03, "Vzz_axis": "at 60° to its shortest bond (to La)"}}}, "structure": {"cell": {"a": 19.522, "b": 4.513, "c": 8.953, "beta": 102.37}, "sites": [["La", "4i", 0.1659, 0, 0.5864], ["La", "4i", 0.1701, 0, 0.0828], ["La", "4i", 0.4998, 0, 0.2589], ["Sn", "4i", 0.3338, 0, 0.6676], ["Bi", "2a", 0, 0, 0], ["Se", "2c", 0, 0, 0.5], ["Se", "4i", 0.3345, 0, 0.1663]], "relaxed_in": "r²SCAN+rVV10", "starting_structure": "a calculated one from the Alexandria database"}, "ground_state": {"method": "r²SCAN+rVV10", "program": "dft", "energy_above_hull_meV_per_atom": 27, "magnetic_order": "none"}, "notes_on_the_results": {"notes": ["By Löwdin's projections, Sn's valence shell holds 1.39 s and 3.21 p electrons, of which the p orbital along the axis of Vzz holds 1.09 electrons, and the two across it 1.06 each on average. These counts move charge from anions to cations, so they compare only between sites with like neighbours, and to about 0.03 electron. In our tests an imbalance of under 0.2 electron followed the gradient poorly. In a few test crystals an s electron was worth about +3.6 mm/s of shift, and a p electron −0.4."]}, "run_times": {"this_property": ["r²SCAN+rVV10 single point with electric field gradients, 2 runs (12 atoms): 22 s (270 k-points) and 37 s (588 k-points) on 16 vCPUs (AMD EPYC).", "r²SCAN+rVV10 single point (12 atoms, 270 k-points): 41 s on 16 vCPUs (AMD EPYC).", "Together these used 27 vCPU-minutes."]}}